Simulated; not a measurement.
{"formula": "Mg2Co2Ga", "space_group": "P4/mbm", "property": "electric field gradients and quadrupole couplings", "method": {"name": "r²SCAN", "program": "dft", "known_error": "In our tests on 74 crystals, none a known magnet or with a U, 83 quadrupole couplings lay typically 10% from the measured ones, but small ones can be far off, and in four salts with nearly degenerate d orbitals Fe's Mössbauer splittings were mostly 1.6 to 3 times too large."}, "notes": ["The gradients are for atoms at rest. Vzz is the tensor's principal value of largest size. A coupling is the size of eQVzz/h, for the isotope's tabulated quadrupole moment Q (Stone, IAEA, INDC(NDS)-0833, 2021).", "The gradients are those of the magnetic state, whose order, uneven filling of the orbitals or slight distortion can give a site a gradient or an asymmetry that the structure's symmetry forbids. Where it makes a site's atoms differ, the largest is given. An NQR line leaves out the hyperfine field of that order, which would split it.", "The remaining notes are on the crystal's structure and ground state.", "r²SCAN puts the magnetic metals Cr, Fe and Co too low in energy beside many of their compounds, so one that has been made can seem unstable, most of all where that element is among its competing phases.", "r²SCAN can give a metal moments that are too large, or that the real one lacks, and can choose the wrong order."], "caution": "Some of these results are doubtful; see the notes after them.", "values": {"sites": {"Mg": {"Vzz_1e21_V_per_m2": 1.72, "asymmetry": 0.57, "isotope": "25Mg", "quadrupole_coupling_size_MHz": 8.27, "highest_NQR_line_MHz": 2.35}, "Co": {"Vzz_1e21_V_per_m2": 5.41, "asymmetry": 0.31, "isotope": "59Co", "quadrupole_coupling_size_MHz": 54.9, "highest_NQR_line_MHz": 11.7}, "Ga": {"Vzz_1e21_V_per_m2": 11.7, "asymmetry": 0.0, "Vzz_axis": "along c", "isotope": "69Ga", "quadrupole_coupling_size_MHz": 48.6, "highest_NQR_line_MHz": 24.3}}}, "structure": {"cell": {"a": 6.017, "c": 4.173}, "sites": [["Mg", "4g", 0.1702, 0.6702, 0], ["Co", "4h", 0.3698, 0.8698, 0.5], ["Ga", "2b", 0, 0, 0.5]], "relaxed_in": "r²SCAN", "starting_structure": "a calculated one from the Open Quantum Materials Database"}, "ground_state": {"method": "r²SCAN", "program": "dft", "energy_above_hull_meV_per_atom": 77, "magnetic_order": "antiferromagnetic"}, "notes_on_the_results": {"notes": ["By Löwdin's projections, Ga's p orbital along the axis of Vzz holds 0.98 electrons, and the two across it 1.06 each on average. These counts move charge from anions to cations, so they compare only between sites with like neighbours, and to about 0.03 electron. In our tests an imbalance of under 0.2 electron followed the gradient poorly.", "At Mg and Co, a coarser mesh of k-points may change the gradient by up to a quarter, or by 0.04 × 10²¹ V/m² where it is small."]}, "run_times": {"this_property": ["r²SCAN single point with electric field gradients, 2 runs (20 atoms, spin-polarised): 22 s (294 k-points) and 37 s (640 k-points) on 16 vCPUs (AMD EPYC).", "r²SCAN single point (20 atoms, 294 k-points, spin-polarised): 31 s on 16 vCPUs (AMD EPYC).", "Together these used 24 vCPU-minutes."]}}